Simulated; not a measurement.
{"property": "capture of carriers at a defect's level", "host": "Hf₀.₅Zr₀.₅O₂ in hafnia's polar orthorhombic form, with Hf and Zr in alternate (001) planes", "formula": "HfZrO4", "space_group": "Pc", "defect": "Mg on a site of Hf next to an interstitial H", "symbol": "Mg_Hf–H_i", "level": "(0/-1)", "method": "Every value is calculated by DFT, and not measured, in our plane-wave PAW DFT code. Each is under its method's name: the screened hybrid HSE06; DD-r²SCAN, which is r²SCAN with a share of 1/ε∞ = 0.205 of unscreened exact exchange; the middle-range hybrid HISS; or plain r²SCAN, whose gap is too narrow. The cell has 144 sites, on r²SCAN's lattice, with one mean-value k-point and smooth cutoffs centred on 510 eV (HSE06 and HISS) and 540 eV (DD-r²SCAN and r²SCAN). Each charge's start came from a search of many sites, shapes and spins in r²SCAN and HSE06, on an earlier build. HSE06 relaxed those starts. To find two states that a downhill path joins, one charge's structure is then given the other charge and relaxed. Each method relaxed both states at those spins, and followed each along the line through the minima, with closed shells kept unpolarised. Lower electronic states were searched for at both minima's structures, and not at the other points. The points take a looser SCF tolerance than the default, which moved a test's energy by under 0.2 meV. Where the carrier leaves its orbital on the defect, the difference of the two curves is extended as a straight line. Levels have Kumagai and Oba's correction (Phys. Rev. B 89, 195205), and count from that method's own band edges. The ions beyond the cell are added, as a second vibration that a point charge displaces, to the relaxation energies, Huang–Rhys factors, light, barriers and cross-sections. Cross-sections follow Alkauskas, Yan and Van de Walle (Phys. Rev. B 90, 075202), on each method's anharmonic curves. All take HSE06's electron–phonon coupling with the bands within 26 meV of the edge, uncorrected for the cell's charge, and a point charge's Sommerfeld factor at HSE06's harmonic mean mass. That analysis is by our own code. There is no spin–orbit coupling, dispersion term, vibrational entropy or narrowing of the gap by vibrations.", "lab_check": {"result": "This kind missed most of the marks that were set before it was compared with measurements. Only its levels passed. The figures are HSE06's, mostly for Si, Ge and GaN, and no gate oxide or silicon nitride was checked.", "levels": "Passed in HSE06 and DD-r²SCAN, and missed in the other two. 55 of 57 were found, and missed by 0.13 eV on average (10% of the gap), and by up to 0.67. DD-r²SCAN's missed by 0.13, HISS's by 0.18 and r²SCAN's by 0.28. Differences within a host missed by 0.14 eV, which is 90% of their mean size, though those over 0.2 eV had the right sign in 93% of pairs. The only three in oxides (Ga₂O₃ and ZnO) were all about 0.4 eV too shallow (34 to 71% of their depth). HSE06's gaps of GaN and AlN are 8% too narrow, and the other hybrids' 5 to 16% too wide. Oxides' gaps may be further off.", "relaxation_energies": "Missed. 20 were too large by 0.17 eV on average (53% of the measured mean), as an offset and not a factor, and the other hybrids' were larger still. In GaN about 0.07 eV of that comes from how the measured ones are defined. Changes within a host were good to 28%, and those over 0.1 eV had the right sign in 96% of pairs. Ten phonon energies were 37% too low, largely as they leave out the ions beyond the cell.", "light": "Missed. All 16 energies were too low, by 0.45 eV on average (17%; DD-r²SCAN's missed by 12% and HISS's by 11%) and by up to 1.3 in ZnO, though changes over 0.2 eV within a host all had the right sign. Ten widths in GaN were within 11% on average, but their order was unreliable.", "cross_sections": "Missed badly. 30 of 44 got a value. The 16 that release under three times their relaxation energy were off by a median factor of 10, and by up to 10⁵. The other 14 were off by a median factor of about 6,000, and by up to 10¹⁰ or more, nearly all too low, as were all 7 at attractive centres.", "barriers": "Missed. The cross-sections' own had a value for only 11, which missed by 0.02 eV on average, or as much as their size. Of the 16 classical barriers on the curves, 8 were under 0.1 eV, and the rest were 0.12 to 2.3 eV. So a high barrier or a small cross-section here doesn't show that the real capture is slow."}, "known_error": "A random sample, of 69 levels of 25 defects, was repeated in HSE06 in a cell about twice as large, at one k-point. In gaps over 2 eV the levels moved by 0.3% of the gap on average, the relaxation energies by 1.5% of their mean and the barriers by 5% of theirs. In narrower gaps those were 1.3%, 7% and 27%, the last mostly in a few cases. Cross-sections typically moved under twofold, but at worst by over 10⁵ (in Ge). By the later, fuller set of those repeats, about one in nine distances between the minima, and one in seven Huang–Rhys factors, moved by 10% or more. Searching 26 crossings in all coordinates changed their barriers by about 20% of their mean, and lowered 5 by over 0.1 eV. In a small cell, VASP's HSE06 repeated 172 sums of the two relaxation energies to 0.3% of their mean in the wider gaps, and to 0.5% in the narrower. In one more it ended in another electronic state, and was 55% higher. A barrier that rests on an extended curve is rough. Searching 61 defects again, with three times the random moves, found a lower state at 7 of their 183 stable charges (4%).", "definitions": "Q is the mass-weighted distance along the straight line from the higher charge's minimum (x = 0) to the lower's (x = 1). A charge's relaxation energy is its energy at the other's structure above its own minimum. Its phonon energy is from the cell's curvature along Q about that minimum, and its Huang–Rhys factor counts the phonons in its relaxation. A barrier on the curves is the least classical energy at which the two states meet, with the carrier at its band's edge. Tunnelling or a crossing off the line can make a real activation energy far lower, and a repulsive centre's field adds to it. Marcus's is (released − λ)²/4λ, for the mean relaxation energy λ, where the two are within twofold. A capture is inverted if it releases more than the final charge's relaxation energy. Light's energies are vertical ones, between the level and that band's edge. They're given where they lie in the gap and both charges keep the carrier on the defect, and don't show that it glows. A width is at half height, for a Gaussian. It takes one vibration along the line for all those in the cell, and so is narrower than they would give wherever soft and stiff ones both take part. A cross-section is for direct capture by many phonons alone, into one final structure, and is the coefficient over √(3kT/m), with the density-of-states mass. It leaves out capture through excited or hydrogen-like states, other vibrations, Auger capture and light, so a real one can be far larger. The carrier is taken to be in its band, though many oxides trap holes by themselves. A host's atom between the sites, with an empty site beside it, has sometimes just swung aside by about 1 Å, with its bonds whole. A small v is a vacancy.", "notes_with_values_in_HSE06_unless_they_name_another_method": ["In this host HSE06 traps a hole with no defect, about 0.35 eV from its band's edge. So a defect binds one only by as much as its level is deeper than that.", "Some of these results are doubtful; see the notes after them."], "band_gap_eV": {"HSE06": 5.62, "DD-r²SCAN": 6.33, "HISS": 6.49, "r²SCAN": 4.47}, "level_above_valence_band_eV": {"HSE06": 0.96, "DD-r²SCAN": 1.4, "HISS": 1.54, "r²SCAN": 0.3}, "distance_between_the_minima_u½Å": {"HSE06": 2.76, "DD-r²SCAN": 2.83, "HISS": 2.91, "r²SCAN": 2.34}, "longest_move_of_an_atom_Å": {"HSE06": 0.18, "DD-r²SCAN": 0.19, "HISS": 0.2, "r²SCAN": 0.15}, "part_of_each_relaxation_energy_from_ions_beyond_the_cell_eV": 0.29, "states": [{"charge": 0, "net_spin_μB": 1, "structure_in_HSE06": "One Mg lies on a 7-fold site of Hf, with 7 O at 2.05 to 2.36 Å and 1 H at 2.14 Å. One H lies between the sites, with 1 O at 0.98 Å. Those two atoms are 2.14 Å apart.", "relaxation_is_a_rough_one_from_an_extended_curve_in": "HSE06, DD-r²SCAN and r²SCAN", "relaxation_energy_eV": {"HSE06": 1.21, "DD-r²SCAN": 1.36, "HISS": 1.52, "r²SCAN": 0.84}, "phonon_energy_meV": {"HSE06": 33, "DD-r²SCAN": 33, "HISS": 34, "r²SCAN": 30}, "Huang_Rhys_factor": {"HSE06": 32.0, "DD-r²SCAN": 36.0, "HISS": 39.0, "r²SCAN": 22.0}}, {"charge": -1, "net_spin_μB": 0, "structure_in_HSE06": "One Mg lies on a 7-fold site of Hf, with 7 O at 2.04 to 2.37 Å and 1 H at 2.15 Å. One H lies between the sites, with 1 O at 0.98 Å. Those two atoms are 2.15 Å apart.", "relaxation_energy_eV": {"HSE06": 1.45, "DD-r²SCAN": 1.51, "HISS": 1.6, "r²SCAN": 1.18}, "phonon_energy_meV": {"HSE06": 39, "DD-r²SCAN": 39, "HISS": 39, "r²SCAN": 39}, "Huang_Rhys_factor": {"HSE06": 34.0, "DD-r²SCAN": 35.0, "HISS": 37.0, "r²SCAN": 26.0}}], "electron_capture": {"reaction": "Mg_Hf–H_i(0) + e⁻ → Mg_Hf–H_i(-1)", "centre": "neutral", "energy_released_eV": {"HSE06": 4.65, "DD-r²SCAN": 4.93, "HISS": 4.95, "r²SCAN": 4.17}, "Marcus's_barrier_eV": {"HSE06": 2.08, "DD-r²SCAN": 2.13, "HISS": 1.85, "r²SCAN": 2.46}, "emitted_light_eV": {"HSE06": 3.21, "DD-r²SCAN": 3.42, "HISS": 3.36, "r²SCAN": 2.99}, "its_width_at_0_K_eV": {"HSE06": 0.59, "DD-r²SCAN": 0.6, "HISS": 0.61, "r²SCAN": 0.58}, "absorbed_light_that_frees_the_carrier_eV": {"HISS": 6.47}, "doubts_on_the_cross_section": "In HSE06 the capture releases over three times its relaxation energy, where one vibration gives far too little, and other routes usually take over.", "direct_multiphonon_cross_section_at_300_K_cm²": {"HSE06": "under 1e-24", "DD-r²SCAN": "under 1e-24", "HISS": "under 1e-24", "r²SCAN": "under 1e-24"}, "in_HSE06": {"coupling_eV_per_u½Å": 0.018, "coupling_taken_at": "Mg_Hf–H_i(0)", "Sommerfeld_factor_at_300_K": 1.0}}, "hole_capture": {"reaction": "Mg_Hf–H_i(-1) + h⁺ → Mg_Hf–H_i(0)", "centre": "attractive", "energy_released_eV": {"HSE06": 0.96, "DD-r²SCAN": 1.4, "HISS": 1.54, "r²SCAN": 0.3}, "barrier_rests_on_an_extended_curve_in": "HSE06, DD-r²SCAN and r²SCAN", "barrier_on_the_curves_eV": {"HSE06": 0.02, "DD-r²SCAN": 0.0, "HISS": 0.0}, "Marcus's_barrier_eV": {"HSE06": 0.02, "DD-r²SCAN": 0.0, "HISS": 0.0, "r²SCAN": 0.13}, "absorbed_light_that_frees_the_carrier_eV": {"HSE06": 2.41, "DD-r²SCAN": 2.91, "HISS": 3.14, "r²SCAN": 1.48}, "doubts_on_the_cross_section": "A value over 1.7e-14 cm² passes what s-wave scattering allows at 300 K, so it only shows that the capture is very fast.", "direct_multiphonon_cross_section_at_300_K_cm²": {"HSE06": 2.7e-13, "DD-r²SCAN": 4.7e-13, "HISS": 4.9e-13, "r²SCAN": 1e-14}, "its_range_among_the_hybrids_in_decades": 0.3, "in_HSE06": {"coupling_eV_per_u½Å": 0.046, "coupling_taken_at": "Mg_Hf–H_i(0)", "Sommerfeld_factor_at_300_K": 9.0, "coefficient_at_300_K_cm³_per_s": 2e-06, "cross_section_cm²": {"150 K": 5.6e-13, "450 K": 1.7e-13}, "its_activation_energy_near_300_K_eV": -0.03}}, "agreement_between_methods": {"the_level_lies": {"in the gap's lower half": "HSE06, DD-r²SCAN, HISS and r²SCAN"}, "the_lower_barrier_on_the_curves_is": {"the hole's": "HSE06, DD-r²SCAN, HISS and r²SCAN"}, "the_electron's_capture_is": {"inverted": "HSE06, DD-r²SCAN, HISS and r²SCAN"}, "the_hole's_capture_is": {"not inverted": "HSE06 and r²SCAN", "inverted": "DD-r²SCAN and HISS"}, "range_of_λ_among_the_hybrids_as_percent_of_its_mean": 16}, "atoms_in_HSE06": {"orbital_that_takes_the_carrier": "By Löwdin's projections at x = 0.5 and one k-point, which can make like atoms differ, it has 67% on O4 (mostly p), 8% on O10 (mostly p) and 6% on O5 (mostly p), and 4% on the half of the atoms that is furthest from the defect.", "bonds_and_near_distances_that_change_most_Å_from_0_to_-1": ["Zr3–O4 2.274 → 2.047", "O4–Hf1 2.273 → 2.074", "O6–Mg1 2.189 → 2.369", "Zr3–O13 2.221 → 2.376", "Hf1–O12 2.068 → 2.164", "O10–Hf2 2.217 → 2.127"], "columns": "atom | place at x = 0, in Å from the defect's middle | move to x = 1, in Å | moments at x = 0 and 1, in μB | Bader charges likewise", "nearest_atoms": ["Mg1 | 0.21 0.26 -1.02 | -0.08 -0.15 -0.07 | 0.01 0.00 | 1.77 1.77", "H1 | -0.21 -0.26 1.02 | 0.01 0.01 -0.01 | 0.00 0.00 | 0.60 0.60", "O1 | 0.56 -0.87 1.02 | 0.00 0.00 0.00 | 0.00 0.00 | -1.36 -1.36", "O2 | -1.23 1.04 0.37 | -0.01 -0.01 -0.01 | 0.00 0.00 | -1.42 -1.42", "O3 | 1.25 1.55 -2.23 | -0.03 -0.04 0.01 | 0.00 0.00 | -1.43 -1.43", "O4 | -0.78 -1.47 -1.65 | -0.04 -0.12 -0.03 | 0.79 0.00 | -0.88 -1.41", "O5 | 1.81 -0.95 -1.70 | 0.04 -0.02 -0.02 | 0.04 0.00 | -1.38 -1.40", "O6 | 1.41 1.46 0.37 | 0.00 0.00 0.01 | 0.00 0.00 | -1.41 -1.39", "O7 | -1.98 -1.64 0.94 | 0.00 0.01 0.00 | 0.00 0.00 | -1.37 -1.37", "O8 | -1.49 1.15 -2.24 | -0.02 0.01 0.00 | 0.01 0.00 | -1.39 -1.40", "Zr1 | -0.26 -2.71 1.68 | 0.00 0.00 -0.01 | 0.00 0.00 | 2.74 2.74", "O9 | -1.46 1.07 2.90 | 0.00 -0.01 0.00 | 0.00 0.00 | -1.39 -1.39", "Zr2 | -2.84 0.10 1.61 | -0.01 0.00 0.00 | 0.00 0.00 | 2.73 2.73", "O10 | -3.32 -0.93 -1.63 | -0.10 0.02 0.00 | 0.07 0.00 | -1.35 -1.38", "Zr3 | -0.18 -2.61 -3.52 | -0.04 0.07 0.13 | 0.00 0.00 | 2.73 2.73", "Hf1 | -2.56 -2.64 -0.86 | 0.08 0.07 -0.05 | 0.00 0.00 | 2.77 2.77", "O11 | 4.49 -1.59 -1.64 | 0.01 -0.01 0.00 | 0.00 0.00 | -1.38 -1.38", "O12 | -3.90 -3.62 0.38 | 0.01 0.01 -0.01 | 0.00 0.00 | -1.38 -1.39", "Hf2 | -5.14 0.10 -0.90 | -0.01 -0.01 -0.01 | 0.00 0.00 | 2.78 2.77", "O13 | 1.39 -3.60 -4.74 | 0.02 -0.02 0.00 | 0.00 0.00 | -1.39 -1.39"]}, "curves_in_HSE06": {"columns": "x | Q in u½Å | the cell's energy in eV above its own minimum, of Mg_Hf–H_i(0) | of Mg_Hf–H_i(-1). Brackets mark a point that the curve leaves out, as one charge's electrons are changing their state there or before it, and a dash one that wasn't obtained.", "points": ["-1.63 | -4.49 | 2.608 | 6.843", "-1.20 | -3.30 | 1.402 | 4.927", "-0.78 | -2.16 | 0.599 | 3.363", "-0.38 | -1.04 | 0.140 | 2.100", "0.00 | 0.00 | 0.000 | 1.159", "0.25 | 0.69 | 0.062 | 0.675", "0.50 | 1.38 | 0.244 | 0.311", "0.75 | 2.07 | 0.529 | 0.081", "1.00 | 2.76 | (0.837) | 0.000", "1.33 | 3.68 | (1.070) | 0.158", "1.64 | 4.53 | – | 0.622", "1.94 | 5.35 | – | 1.424", "2.24 | 6.18 | – | 2.628"]}, "host_crystal": {"primitive_cell_Å": ["0.0000 5.0511 0.0000", "-0.0077 0.0000 5.0781", "5.2654 0.0000 -0.0080"], "supercell_matrix": [[-2, 1, -1], [1, -2, -1], [-1, -2, 1]], "nearest_image_Å": 12.5, "means_over_directions_in_r²SCAN": {"optical_permittivity": 4.88, "static_permittivity": 23.6, "mean_longitudinal_optical_phonon_meV": 83}, "masses_of_one_band_and_valley_in_HSE06": {"electron": {"density_of_states": 1.8, "harmonic_mean": 1.8}, "hole": {"density_of_states": 2.5, "harmonic_mean": 1.7}}}, "notes_on_the_results": {"notes_with_values_in_HSE06_unless_they_name_another_method": ["Mg_Hf–H_i(0) is never the lowest charge (a negative U), by at least 0.40 eV: +1 and -1 are equal at 1.29 eV from the valence band's edge.", "This Mg_Hf–H_i(-1) lies 0.08 eV above the lowest that was found at that charge, and so is metastable. The level between the two charges' lowest states is at 0.89 eV from the valence band's edge."]}, "run_times": ["HSE06 relaxation and search for lower electronic states in our DFT code, 4 runs (145 atoms): 35 to 70 s each on one H100.", "HSE06 in our DFT code: both charges' relaxations, the points of both curves, and the searches for lower electronic states (145 atoms): 204 s on one H100.", "HSE06 relaxation of the perfect supercell, and band edges in the primitive cell, in our DFT code (144 atoms): 24 s on one H200.", "HSE06 electron–phonon couplings with the band edges in our DFT code (145 atoms): 152 s on one H100.", "DD-r²SCAN in our DFT code: both charges' relaxations, the points of both curves, and the searches for lower electronic states (145 atoms): 269 s on one H100.", "DD-r²SCAN relaxation of the perfect supercell, and band edges in the primitive cell, in our DFT code (144 atoms): 24 s on one H200.", "HISS in our DFT code: both charges' relaxations, the points of both curves, and the searches for lower electronic states (145 atoms): 279 s on one H100.", "HISS relaxation of the perfect supercell, and band edges in the primitive cell, in our DFT code (144 atoms): 34 s on one H200.", "r²SCAN in our DFT code: both charges' relaxations, the points of both curves, and the searches for lower electronic states (145 atoms): 1,209 s on 32 vCPUs (AMD EPYC 9755).", "r²SCAN relaxation of the perfect supercell, and band edges in the primitive cell, in our DFT code (144 atoms): 17 s on 32 vCPUs (AMD EPYC)."]}